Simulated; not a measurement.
{"step": "CoH(PF3)4* → Co(PF3)4* + H*", "face": "CoSi₂(110)", "about": "Part of a network of reactions for the thermal atomic layer deposition of CoSi2 on itself. The slab was cut from the crystal at rev-vdW-DF2's lattice (a = 5.349 Å), and is 7.6 Å thick, with its lowest 60% of atoms held and Co and Si outermost. In rev-vdW-DF2 its surface energy is 16% above that of the lowest face that was tried, (111), at chemical potentials midway between those of the film's equilibria with its two neighbouring solids. In rev-vdW-DF2's tests of this slab with Cl, CO and an adatom, a finer k-mesh than the energies' moved an energy of adsorption by up to 0.03 eV (1.8%), a wider cell (where the site was the same) by 0.02 eV (1.3%), and more held layers by 0.03 eV (1.8%), where the percentages are of those energies' mean size.", "method": "Plane-wave PAW DFT in our DFT code. rev-vdW-DF2 made the structures and vibrations, from starts that learned potentials proposed, and r²SCAN+rVV10, optB88-vdW and RPBE are single points on those structures. optB88-vdW is close kin to rev-vdW-DF2, so their agreement shows little, and RPBE has no dispersion, so it binds large fragments too weakly. A star marks what is adsorbed. Each fragment is alone in its cell on a clean face, where a film that grows is crowded and rough. Energies are electronic, with no zero-point energy unless they say so. The slab is Co40Si80, with its lowest 72 atoms held, in a cell of 1.62 nm² by 27.5 Å, with a dipole correction. Its k-mesh is 2×2 shifted for structures and 2×2 shifted for energies, which are extrapolated from a Gaussian smearing of 0.2 eV. Each energy had a search for lower electronic states. rev-vdW-DF2's also tested for a magnet, and the other methods have spin only where it found one. Wavenumbers are with the slab held still, so by the reduced mass the stretch of a bond to one of its atoms is too low, by up to about half where that atom is much the lighter. Reactants and products are each at their lowest found, and apart, from runs that aren't among those timed here. For a metal complex that any cycle doses, a whole silane, H2, O2, O3 and N2O, that is only among the forms in which it lands from the gas. Free molecules and solids were relaxed in rev-vdW-DF2 too, in cells and meshes of their own, and each method has one cutoff for them and the slab. Atoms count as bonded within 1.22 times the sum of their covalent radii plus 0.1 Å, and hollows of different stacking aren't told apart.", "search": "The learned potential PET-MAD began 18 scans and 40 guesses with the bonds half made, and refined the lowest, which it also tried at 24 other places. Another learned potential climbed from 32 copies of the lowest tops. DFT tried 3 of the lowest paths, and a lower one may exist. Moves between sites and conformers are taken to be faster than the step. One calculator jumped between all these structures, which is the likely cause of any warning on its trajectory's energy.", "known_errors": ["Against 15 barriers of small molecules on Ru, Rh, Ir and NiAl, derived from measurements (three are those of functionals that match molecular beams, one of them RPBE), the mean absolute error was 0.41 eV (46% of the mean size) in rev-vdW-DF2, 0.50 (55%) in r²SCAN+rVV10, 0.35 (39%) in optB88-vdW and 0.16 (18%) in RPBE. On average rev-vdW-DF2 put the 7 from the gas 0.56 eV (77%) too low, the 5 splittings on the surface 0.29 eV (31%) too low and the 3 recombinations 0.28 eV (22%) too high. In rev-vdW-DF2, 29 differences between them of over 0.2 eV (0.87 on average) were 58% off, and 86% had the right sign. So rev-vdW-DF2 missed our pass mark (0.2 eV and 25%, with differences under 50% off and 85% right in sign). RPBE met it. Trends between faces are barely tested. No measured case had a halogen, a precursor or a large ligand, or was on Mo or a silicide.", "In all 26 whole reactions that were checked against tabulated enthalpies (of metal halides, carbonyls and RuO₄), all four methods put the way from the gaseous precursor to the film too far uphill, by a mean 1.6 to 1.9 eV a molecule (47% to 57% of the mean size). Their spread doesn't show this error, and how it's shared among the steps is unknown.", "A random 162 steps were searched again on PET-MAD alone, about three times as hard and from another seed. In rev-vdW-DF2 its top was over 0.1 eV lower (about 14% of a typical barrier) in 24, and that much higher in 11. Only 10 of the lower ones were converged saddles that lead to the products, and those were at most 0.5 eV lower.", "As a test of the program alone, VASP made r²SCAN+rVV10 single points on the same structures for 1099 steps of smaller fragments without spin. Its barriers differed from our DFT code's by a mean 0.004 eV (0.6% of their mean size), and by at most 0.03."], "outcome": "The top is a saddle that was converged on DFT's forces, with a negative curvature along its mode. DFT relaxations from its two sides gave the structures before and after it. Those could stop at 0.05 eV/Å, so either may be a shelf and no true minimum.", "top_above_the_reactants_eV": {"rev-vdW-DF2": 0.55, "r²SCAN+rVV10": 0.59, "optB88-vdW": 0.54, "RPBE": 1.01, "range": "0.47 eV, 70% of their mean size (0.05 eV without RPBE)"}, "top_above_the_free_molecule_eV": {"rev-vdW-DF2": 0.0, "r²SCAN+rVV10": -0.06, "optB88-vdW": -0.21, "RPBE": 1.28, "range": "1.49 eV, 385% of their mean size (0.21 eV without RPBE)", "signs": "differ, but only by RPBE's"}, "reaction_energy_eV": {"rev-vdW-DF2": 0.33, "r²SCAN+rVV10": 0.26, "optB88-vdW": 0.31, "RPBE": 0.83, "range": "0.57 eV, 132% of their mean size (0.07 eV without RPBE)", "signs": "agree"}, "rates": {"about": "By transition-state theory, at kT/h over the highest in free energy of the top and the two sides, with no tunnelling, diffusion or count of equivalent paths. Where two fragments meet, a constant is per site, and is to be multiplied by both coverages. The adsorbate's atoms vibrate harmonically on a rigid slab, with imaginary modes and those under 50 cm⁻¹ raised to that, which understates the entropy of what is loosely bound.", "°C": [200, 300, 400], "forward": {"rev-vdW-DF2_zero_point_change_to_the_top_eV": -0.11, "rev-vdW-DF2_prefactor_over_the_top_at_300_°C_per_s": "4.8e+12", "log10_rate_constant_per_s": {"rev-vdW-DF2": [8.0, 8.8, 9.5], "r²SCAN+rVV10": [7.5, 8.5, 9.2], "optB88-vdW": [8.0, 8.9, 9.5], "RPBE": [3.1, 4.8, 6.0], "range": [4.9, 4.1, 3.5], "range_without_RPBE": [0.5, 0.4, 0.3]}}, "backward": {"rev-vdW-DF2_zero_point_change_to_the_top_eV": -0.07, "rev-vdW-DF2_prefactor_over_the_top_at_300_°C_per_s": "1.2e+13", "log10_rate_constant_per_s": {"rev-vdW-DF2": [11.4, 11.8, 12.0], "r²SCAN+rVV10": [10.3, 10.8, 11.2], "optB88-vdW": [11.2, 11.6, 11.9], "RPBE": [11.9, 12.1, 12.3], "range": [1.6, 1.3, 1.1], "range_without_RPBE": [1.1, 1.0, 0.8]}}, "from_the_gas": {"about": "Of an ideal gas that is trapped at every collision, and then either leaves or takes this step, on 15 sites a nm².", "collisions_per_site_and_s_at_10_Pa": [4000.0, 3600.0, 3300.0], "log10_chance_per_collision": {"rev-vdW-DF2": [-4.5, -4.4, -4.4], "r²SCAN+rVV10": [-3.8, -3.9, -3.9], "optB88-vdW": [-2.3, -2.6, -2.8], "RPBE": [-18.1, -15.6, -13.9], "range": [15.8, 13.0, 11.1], "range_without_RPBE": [2.2, 1.8, 1.6]}}}, "in_rev-vdW-DF2": {"apart": {"CoH(PF3)4*": "no bond to the slab", "Co(PF3)4*": "no bond to the slab", "H*": "H to 1 Co and 1 Si"}, "along_the_path": {"before": {"eV_against_the_top_on_the_structures_mesh": -0.53, "parting_Co1–H18_Å": 1.51, "bonded": "no bond to the slab"}, "top": {"eV_against_the_top_on_the_structures_mesh": 0.0, "parting_Co1–H18_Å": 2.33, "bonded": "H to 1 Co"}, "after": {"eV_against_the_top_on_the_structures_mesh": -0.1, "parting_Co1–H18_Å": 3.23, "bonded": "H to 1 Co and 1 Si"}}, "at_the_top": {"bonds_to_the_slab_Å": {"H18–Co(s)": [1.65]}, "own_bonds_Å": {"Co1–P3": 2.08, "F2–P3": 1.59, "P3–F4": 1.6, "P3–F5": 1.59, "Co1–P7": 2.08, "F6–P7": 1.59, "P7–F8": 1.59, "P7–F9": 1.59, "Co1–P11": 2.08, "F10–P11": 1.59, "P11–F12": 1.59, "P11–F13": 1.59, "Co1–P15": 2.08, "F14–P15": 1.57, "P15–F16": 1.57, "P15–F17": 1.58}, "bader_charge_e": -0.63, "bader_charges_e": {"Co1": 0.01, "F2": -0.79, "P3": 2.27, "F4": -0.82, "F5": -0.81, "F6": -0.79, "P7": 2.29, "F8": -0.82, "F9": -0.81, "F10": -0.79, "P11": 2.26, "F12": -0.83, "F13": -0.81, "F14": -0.78, "P15": 2.42, "F16": -0.79, "F17": -0.79}, "work_function_eV": {"clean": 5.1, "with_it": 5.52}, "d_band_centre_of_the_bonded_atoms_when_clean_eV": -1.16, "largest_move_of_a_slab_atom_Å": 0.19, "wavenumbers_cm-1": "513i 14 17 21 33 35 40 48 51 52 58 62 64 86 89 100 164 178 179 201 208 210 213 214 218 318 334 338 340 342 352 359 364 379 387 390 487 490 492 498 553 744 762 774 778 784 788 792 798 800 845 850 859 1218", "structure_Å": "Co1 0.00 0.00 3.69; F2 1.93 2.16 4.91; P3 1.45 1.48 3.56; F4 1.22 2.86 2.77; F5 2.90 1.18 2.99; F6 1.06 -2.72 4.87; P7 0.66 -1.96 3.53; F8 1.97 -2.33 2.72; F9 -0.27 -3.12 2.96; F10 -2.78 0.95 4.74; P11 -2.01 0.48 3.43; F12 -2.55 1.66 2.51; F13 -3.09 -0.62 3.02; F14 -0.51 1.31 6.54; P15 -0.09 0.00 5.77; F16 1.21 -0.33 6.59; F17 -1.07 -1.00 6.50; H18 0.54 -0.16 1.43; Co(s) -0.52 -0.22 0.17"}}, "notes": ["CoH(PF3)4* is taken as it lands from the gas, with no full bond from its Co to the slab. A form with one may be much lower, and may be the one in which it lands on another face.", "Whatever has over nine atoms other than H is in a wider cell than the rest. Each energy is taken against its own cell's clean slab.", "In RPBE the reactant lies above the free molecule at this structure, so that method's rates here mean little."], "run_times": ["a search for a fragment's poses with the learned potential PET-MAD (138 atoms): 1,746 s on 16 vCPUs (Intel Xeon).", "a search for a step's saddles with the learned potential PET-MAD (138 atoms): 2,010 s on 16 vCPUs (Intel Xeon).", "rev-vdW-DF2 search for a saddle and its ends in our DFT code, with the learned potential PET-MAD choosing the steps, 2 runs (138 atoms): 813 to 2,448 s each on 16 vCPUs (AMD EPYC, Intel Xeon).", "rev-vdW-DF2 relaxation of a slab in our DFT code (120 atoms): 55 s on 16 vCPUs (AMD EPYC).", "rev-vdW-DF2 single point on a slab in our DFT code, with a search for lower electronic states, 3 runs (120 to 138 atoms): 70 to 480 s each on 16 vCPUs (AMD EPYC, Intel Xeon).", "r²SCAN+rVV10 single point on a slab in our DFT code, with a search for lower electronic states, 2 runs (120 to 138 atoms): 239 to 458 s each on 16 vCPUs (AMD EPYC, Intel Xeon).", "optB88-vdW single point on a slab in our DFT code, with a search for lower electronic states, 2 runs (120 to 138 atoms): 33 to 60 s each on 16 vCPUs (AMD EPYC, Intel Xeon).", "RPBE single point on a slab in our DFT code, with a search for lower electronic states, 2 runs (120 to 138 atoms): 49 to 105 s each on 16 vCPUs (AMD EPYC, Intel Xeon).", "searches for saddles and their ends with a learned potential, and not DFT (138 atoms): 23 s on one shared H100.", "rev-vdW-DF2 force constants of an adsorbate by finite differences in our DFT code, 3 runs (138 atoms): 918 to 1,336 s each on 16 vCPUs (AMD EPYC, Intel Xeon)."]}